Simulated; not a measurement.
{"formula": "CaCuScTe2Se", "space_group": "Cmcm", "property": "Seebeck coefficient against doping and temperature", "of": {"carriers": "holes"}, "method": {"name": "Boltzmann equation at a constant relaxation time, on HSE06's bands with spin–orbit coupling, as our own script fitted them to its levels and r²SCAN's", "program": "The DFT code and BoltzTraP2 26.3.1", "known_error": "In our tests on 16 doped crystals with gaps under 1 eV in r²SCAN, it missed 66 measured coefficients by 20 μV/K in the median, and nine in ten by under 70. Our checks add no k-points between the lines that a note describes, so a value can occasionally be off by several times what they show, above all where many bands cross near an edge, as in a supercell."}, "notes": ["Each mass is that of one parabolic band with as many holes and the same conductivity or Seebeck coefficient. Those are of the holes alone, and count the undoped crystal's own among them.", "The values without an axis are for grains of all orientations side by side.", "While one sign of carrier conducts, the coefficient depends on how the relaxation time changes with energy, and not on its length. The second set of values has scattering in proportion to the density of states, which in doped crystals missed measurements by more, nearly always falling short, and sometimes had the wrong sign.", "Doping only moves the Fermi level in the static crystal's bands, which is crude at 10²¹ per cm³. Phonon drag and polarons are left out, and whether the crystal can be so doped or so heated isn't calculated.", "The remaining notes are on the crystal's structure and ground state.", "r²SCAN puts Cu's and Ag's filled d levels too high, so such a compound's gap is typically 0.6 to 1.1 eV too narrow, and can close.", "With spin–orbit coupling a gap in r²SCAN is usually too narrow, so it needn't be nearer the real one than the gap without."], "caution": "Some of these results are doubtful; see the notes after them.", "structure": {"cell": {"a": 4.108, "b": 13.896, "c": 10.37}, "sites": [["Ca", "4c", 0, 0.2659, 0.25], ["Cu", "4c", 0, 0.5212, 0.25], ["Sc", "4a", 0, 0, 0], ["Te", "8f", 0, 0.357, 0.5606], ["Se", "4c", 0, 0.9244, 0.25]], "relaxed_in": "r²SCAN", "starting_structure": "a calculated one from the Open Quantum Materials Database"}, "values": {"net_doping_per_cm3": [1e+18, 1e+19, 1e+20, 1e+21], "seebeck_coefficient_microvolt_per_K": {"300 K": [368, 190, 90, 26], "600 K": [505, 314, 159, 52], "900 K": [504, 388, 211, 77]}, "seebeck_coefficient_with_scattering_by_density_of_states_microvolt_per_K": {"300 K": [291, 114, 34, 9], "600 K": [402, 213, 76, 16], "900 K": [417, 283, 119, 26]}, "seebeck_coefficient_by_axis_microvolt_per_K": {"a": {"300 K": [365, 188, 86, 27], "600 K": [501, 311, 158, 55], "900 K": [490, 388, 214, 81]}, "b": {"300 K": [386, 210, 102, 19], "600 K": [528, 336, 169, 43], "900 K": [530, 400, 216, 69]}, "c": {"300 K": [355, 177, 82, 35], "600 K": [485, 295, 143, 59], "900 K": [500, 369, 196, 81]}}, "conductivity_over_relaxation_time_1e18_per_ohm_m_s": {"300 K": [0.07, 0.64, 5.1, 38], "600 K": [0.056, 0.55, 5.0, 37], "900 K": [0.056, 0.49, 4.6, 35]}, "conductivity_over_relaxation_time_by_axis_1e18_per_ohm_m_s": {"a": {"300 K": [0.11, 0.98, 7.4, 58], "600 K": [0.083, 0.81, 7.1, 57], "900 K": [0.083, 0.72, 6.8, 54]}, "b": {"300 K": [0.049, 0.47, 4.8, 35], "600 K": [0.047, 0.47, 4.7, 34], "900 K": [0.051, 0.45, 4.5, 33]}, "c": {"300 K": [0.054, 0.48, 3.3, 19], "600 K": [0.039, 0.37, 3.0, 19], "900 K": [0.035, 0.3, 2.7, 18]}}, "undoped_seebeck_coefficient_microvolt_per_K": {"600 K": 60, "900 K": 38}, "undoped_seebeck_coefficient_with_scattering_by_density_of_states_microvolt_per_K": {"600 K": 190, "900 K": 72}, "undoped_seebeck_coefficient_by_axis_microvolt_per_K": {"a": {"600 K": -2, "900 K": -31}, "b": {"600 K": 95, "900 K": 122}, "c": {"600 K": 171, "900 K": 109}}, "undoped_conductivity_over_relaxation_time_1e18_per_ohm_m_s": {"600 K": 0.00087, "900 K": 0.025}, "undoped_conductivity_over_relaxation_time_by_axis_1e18_per_ohm_m_s": {"a": {"600 K": 0.0014, "900 K": 0.041}, "b": {"600 K": 0.00072, "900 K": 0.021}, "c": {"600 K": 0.00053, "900 K": 0.014}}, "undoped_carriers_of_each_sign_per_cm3": {"600 K": 8300000000000000.0, "900 K": 2.7e+17}, "fermi_level_below_the_valence_band_top_eV": {"300 K": [-0.04, 0.03, 0.15, 0.45], "600 K": [-0.16, -0.03, 0.12, 0.44], "900 K": [-0.3, -0.12, 0.08, 0.42]}, "conductivity_mass_in_electron_masses": {"300 K": [0.4, 0.44, 0.55, 0.75], "600 K": [0.5, 0.51, 0.57, 0.77], "900 K": [0.57, 0.57, 0.61, 0.8]}, "seebeck_mass_in_electron_masses": {"300 K": [0.37, 0.41, 0.69, 0.86], "600 K": [0.55, 0.57, 0.71, 0.88], "900 K": [0.67, 0.68, 0.76, 0.89]}, "highest_power_factor_over_relaxation_time_1e10_W_per_m_K2_s": {"300 K": 4.4, "600 K": 14, "900 K": 25}, "doping_at_that_power_factor_per_cm3": {"300 K": 2e+20, "600 K": 2e+20, "900 K": 3e+20}, "seebeck_coefficient_at_that_power_factor_microvolt_per_K": {"300 K": 73, "600 K": 112, "900 K": 132}, "with_a_coefficient_of_at_least_100_microvolt_per_K": {"highest_power_factor_over_relaxation_time_1e10_W_per_m_K2_s": {"300 K": 3.8}, "doping_at_that_power_factor_per_cm3": {"300 K": 7e+19}, "seebeck_coefficient_at_that_power_factor_microvolt_per_K": {"300 K": 101}}, "gap_of_these_bands_eV": 0.84}, "ground_state": {"method": "r²SCAN", "program": "dft", "energy_above_hull_meV_per_atom": 53, "magnetic_order": "none"}, "notes_on_the_results": {"notes": ["The bands are r²SCAN's, corrected by a fit to HSE06's own levels at 36 k-points. Near the edges the fit misses a point that is left out of it by about 5 meV, on average.", "The bands have a gap of 0.84 eV, against a gap of 0.42 eV in r²SCAN with spin–orbit coupling. HSE06 was made self-consistent on a thin k-mesh, which can widen a narrow gap by about 0.05 eV.", "Within 0.3 eV of their top, the valence bands have maxima at Γ (one valley) and at Γ (one valley, 0.13 eV lower).", "The sums count the calculated bands' states within 1.2 eV of the band edges, with BoltzTraP2's limit on the Fermi function's argument (fd._FD_XMAX) set to 60. For the second set, our script finds the mean squared velocity at each energy in bins of 0.005 meV, on up to eight randomly shifted k-meshes.", "BoltzTraP2 interpolated the bands from 307 k-points that symmetry leaves distinct, and misses further points near the edges by about 1 meV. The crystal's lattice planes lie up to 10.4 Å apart, so each k-point near a band edge was put on a line of 12 across the zone, at right angles to those planes. As a check, the sums were repeated with lines of half as many, and with a Fourier series that is smoother from one line to the next, each time with other random shifts. That changes the given tables of Seebeck coefficients and conductivities by 2% or less, with a coefficient's size taken as at least 86 μV/K and at most 500.", "The undoped crystal's own electrons and holes change the coefficient by 10 μV/K or more up to 10¹⁸ per cm³ at 900 K, and the second set's often at heavier doping and lower temperature too. Those values hang on the gap, and on giving electrons and holes the same relaxation time.", "The undoped values hang on the gap, and the coefficient above all on the assumption that electrons and holes have the same relaxation time. At 600 K they hold only for a perfect crystal, since a real one's defects can outnumber so few carriers. At 300 K so few carriers cross the gap that they aren't given.", "The highest power factor is sought among the dopings of 10¹⁷ to 10²¹ per cm³ that give the coefficient the carriers' own sign, and leave the Fermi level within 0.5 eV of the gap. At 300 K its coefficient is under 100 μV/K in size, so the carriers' own conduction of heat would leave a poor thermoelectric."]}, "run_times": {"this_property": ["r²SCAN+SOC single point with band energies, 5 runs (12 atoms, 80 k-points): from 12 s (bands at 6 k-points) to 1.9 min (bands at 79 k-points) on 16 vCPUs, summing to 4.0 min.", "Gaussian-process model of a hybrid's correction to the bands, 3 runs: 1 to 2 s each on 4 vCPUs (AMD EPYC), summing to 4 s.", "HSE06+SOC single point with band energies, 3 runs (12 atoms, 12 k-points, light settings): from 90 s (bands at 9 k-points) to 2.1 min (bands at 12 k-points) on 32 vCPUs (Intel Xeon), summing to 5.7 min.", "r²SCAN+SOC single point with band energies, 2 runs (12 atoms, 80 k-points): 3.3 min (bands at 82 k-points) and 3.9 min (bands at 83 k-points) on 16 vCPUs (Intel Xeon).", "BoltzTraP2, band interpolation and Boltzmann transport, 3 runs (12 atoms, 8 bands): from 6 s to 10 s (both of those: 307 irreducible k-points) on 4 vCPUs, summing to 24 s.", "BoltzTraP2, band interpolation and search for valleys (12 atoms, 8 bands, 148 irreducible k-points): 2 s on 4 vCPUs (AMD EPYC).", "Together these used 6.1 vCPU-hours."]}}